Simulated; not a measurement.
{"formula": "Sr2CoTaO6", "space_group": "Fm-3m", "property": "self-trapping of a carrier as a small polaron", "of": {"carrier": "electron"}, "method": {"name": "r²SCAN supercell at one k-point, searched from several distortions in PBEsol, with the carrier's self-interaction avoided by taking its energy from an orbital of the distorted, neutral cell and its forces from a run with a twentieth of it, and corrected for the cell's size", "program": "VASP 6.6.1, with our DFT code for the permittivities, and pydefect 0.10.1 for the correction", "known_error": "In 34 cases in oxides and halides, of which only three were free holes, it agreed with measurement on whether a carrier traps itself."}, "notes": ["The supercell has 60 atoms, and its images lie 9.5 Å apart. In that cell, at one mean-value k-point, away from Γ, VASP relaxed one starting distortion with PBEsol, and then with r²SCAN the lowest that stayed localised. In r²SCAN, at that k-point, the undistorted cell's lowest empty orbital is 77% on Co, 14% on O and 9% on Ta, counting only what lies within spheres about the atoms, which would miss much of it if it is s-like. The electron's level is the energy of the lowest empty orbital of the distorted, neutral cell.", "The values leave out spin–orbit coupling.", "The remaining notes are on the crystal's structure and ground state.", "The gap in r²SCAN is typically 20 to 30% too narrow, by our tests."], "values": {"trapping_energy_eV": null}, "structure": {"cell": {"a": 7.765}, "sites": [["Sr", "8c", 0.25, 0.25, 0.25], ["Co", "4a", 0, 0, 0], ["Ta", "4b", 0.5, 0.5, 0.5], ["O", "24e", 0.2461, 0, 0]], "relaxed_in": "r²SCAN", "starting_structure": "a calculated one from the Open Quantum Materials Database"}, "ground_state": {"method": "r²SCAN", "program": "our DFT code", "energy_above_hull_meV_per_atom": 0, "magnetic_order": "none"}, "notes_on_the_results": {"notes": ["Self-trapping energy: not settled, since an electron can make low-spin Co high-spin, which this method can't follow. In LiCoO₂, it binds one by only 0.3 eV, where HSE06 gives 1.35 (Hoang and Johannes, 2014).", "In the lowest state whose relaxation finished in r²SCAN, the electron traps itself and gains 0.31 eV over a free one at the conduction-band bottom, and its level lies 1.07 eV below that edge. In this small cell the electron is on the verge of spreading out, so these numbers are for the lowest-energy structure in which it stayed localised. The true polaron may be a little wider, with a slightly different energy, and its level's depth is less certain than usual. These numbers, and the structure below, are only for information and may be wrong.", "68% of its orbital is on one Co, with 12% in all on two O nearby. The Co's 6 bonds to O, of 1.91 Å, lengthen by between 0.01 and 0.12 Å.", "These energies already include pydefect's correction for the cell's small size, mostly for the ions' polarisation beyond it. It lowers the electron's energy by 0.31 eV and deepens its level by 0.53 eV, but those parts depend on the supercell. The correction uses a high-frequency permittivity of 5.6, and a static permittivity of 21."]}, "run_times": {"this_property": ["Our DFT code, r²SCAN single point (10 atoms, 5×5×5 k-mesh): 5 s on 4 vCPUs (AMD EPYC).", "Our DFT code, r²SCAN DFPT Γ-point phonons, permittivity and Born charges with their ground state (10 atoms, 5×5×5 k-mesh, further k-points of its own for the field's response): 27 s on 16 vCPUs (AMD EPYC).", "pydefect, finite-size charge corrections, 2 runs: 3 s each on 4 vCPUs (AMD EPYC)."]}}